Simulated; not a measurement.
{"reaction": "Ti(SiMe3)4 → Ti(SiMe3)3 + SiMe3", "what": "Loss of SiMe3 from tetrakis(trimethylsilyl)titanium as a radical, in the gas", "ligands": {"SiMe3": "trimethylsilyl"}, "about": "Each species is calculated as one uncharged molecule in vacuum, in its lowest form found, whatever its form in a real solid, liquid or vapour. Molecules are chosen to fill series, and some have never been made.", "series": ["Loss of SiMe3 from M(SiMe3)4 as a radical, in the gas", "Loss of X from TiX4 as a radical, in the gas", "Loss of SiMe3 from Ti(SiMe3)Z3 as a radical, in the gas"], "method": {"program": "The DFT code, in Gaussian basis sets, with all electrons and scalar relativity (X2C).", "structures": "Shapes, conformers and spins were searched with the learned potential OrbMol-v2. The lowest few of each spin were then relaxed in PBE0-D3(BJ), which also gave the harmonic vibrations. That used x2c-TZVPPall on C and H, and the energies' basis on other atoms.", "energies": "Single points on those structures, each with a search for lower electronic states, in x2c-TZVPPall (quadruple zeta from K on) with added diffuse functions, and with no counterpoise correction. Open shells are unrestricted, and so is a singlet where that lowers it. Each species has the spin that is lowest in ωB97M-V, which is the main method. ωB97M(2) is a double hybrid. Its second-order term can fail badly for a partly filled d shell, above all in the first row.", "thermal_terms": "An ideal gas at 1 bar, of rigid rotors with PBE0-D3(BJ)'s unscaled harmonic vibrations. The entropy of modes under about 100 cm⁻¹ is damped by Grimme's formula. Only one conformer counts, so entropies and free energies of floppy molecules are rough. All the methods share these terms, and the spin–orbit shift.", "charges_and_bond_orders": "Intrinsic charges and spin populations come from the DFT code's own form of intrinsic atomic orbitals, and bond orders are Wiberg–Mayer indices in similar orbitals.", "spin_orbit_coupling": "Only degenerate radicals' first-order lowering is counted, from their PBE0 orbitals, or for a free atom from the DFT code's built-in PBE atom."}, "check_against_measurements": "This reaction counts as unchecked, as the check had too few cases like it. On 30 measured transition metals' bond enthalpies (nearly all to F, Cl or methyl, and none of them to Zr or Hf), ωB97M-V is off by a mean of 18 kJ/mol (4.8%), and passes the marks that were set beforehand.", "check_of_the_search": "Of 139 random reactions that were searched again, with 2.5 times the effort and other random starts, 0 of 263 species and 2 of 32 saddles came out over 4 kJ/mol lower. The largest fall in a barrier was 41 kJ/mol (13%). The reaction enthalpies moved by a mean of 0.1 kJ/mol (0.04%). That leaves out 1 whose repeat hadn't ended.", "products_less_reactants": {"enthalpy_at_298_K_kJ_per_mol": {"ωB97M-V": 197.3, "PBE0-D3(BJ)": 193.1, "r²SCAN-D4": 188.4, "ωB97M(2)": 219.5}, "agreement": "The 4 values agree on its sign. They span 31 kJ/mol, or 16% of ωB97M-V's.", "its_parts_kJ_per_mol": {"ωB97M-V electronic energy": 199.6, "spin–orbit shift": 0.0, "PBE0-D3(BJ) zero-point energy": -4.3, "heating to 298 K": 2.0}, "PBE0-D3(BJ)_entropy_at_298_K_J_per_mol_K": 211, "ωB97M-V_Gibbs_energy_at_1_bar_kJ_per_mol": {"298 K": 135, "500 K": 93, "700 K": 52}, "D3(BJ)_dispersion's_part_of_PBE0's_value_kJ_per_mol": 46.1}, "the_broken_bond_in_PBE0-D3(BJ)": {"ligand": "SiMe3", "distances_Å": {"Ti–Si": 2.682}, "bond_order": 0.73, "relaxed_force_constant_N_per_m": 92, "ligand's_intrinsic_charge_e": -0.33, "ligand's_Bader_charge_e": -0.46, "electronic_energy_to_part_the_unrelaxed_fragments_kJ_per_mol": 209, "their_relaxation_afterwards_kJ_per_mol": {"the rest": -7, "the ligand": -7}}, "ceilings_on_the_rate": {"method": "A rough ceiling, as no path was searched: the equilibrium constant, times the rate at which the two products would rejoin if every collision of hard spheres 5 Å across did so, and at most kT/h. A barrier to rejoining, a change of spin or the need to line up makes the real rate lower, perhaps by powers of ten. It's the forward rate alone, in the high-pressure limit, so a small molecule at a reactor's pressure can be far slower, and a surface far faster. The rates aren't checked against measurements, and an error of 10 kJ/mol changes one 8-fold at 300 °C. The methods share their entropies, whose error can be tenfold too, and isn't in the spread.", "200 °C": {"log10_of_the_rate_per_s": {"ωB97M-V": -1.1, "PBE0-D3(BJ)": -0.7, "r²SCAN-D4": -0.1, "ωB97M(2)": -3.6}, "spread_across_methods_in_powers_of_ten": 3.4, "in_ωB97M-V": {"set_by": "the products' parting", "ΔH_kJ_per_mol": 194, "log10_of_the_prefactor_of_exp(−ΔH/RT)_per_s": 20.3}}, "300 °C": {"log10_of_the_rate_per_s": {"ωB97M-V": 2.6, "PBE0-D3(BJ)": 3.0, "r²SCAN-D4": 3.4, "ωB97M(2)": 0.6}, "spread_across_methods_in_powers_of_ten": 2.8, "in_ωB97M-V": {"set_by": "the products' parting", "ΔH_kJ_per_mol": 193, "log10_of_the_prefactor_of_exp(−ΔH/RT)_per_s": 20.1}}, "400 °C": {"log10_of_the_rate_per_s": {"ωB97M-V": 5.2, "PBE0-D3(BJ)": 5.5, "r²SCAN-D4": 5.9, "ωB97M(2)": 3.4}, "spread_across_methods_in_powers_of_ten": 2.4, "in_ωB97M-V": {"set_by": "the products' parting", "ΔH_kJ_per_mol": 191, "log10_of_the_prefactor_of_exp(−ΔH/RT)_per_s": 20.0}}}, "species": [{"species": "Ti(SiMe3)4", "name": "tetrakis(trimethylsilyl)titanium", "formula": "C12H36Si4Ti", "spin": "singlet", "starts_relaxed": {"by the learned potential": 40, "by DFT, until clearly higher": 3}, "in_PBE0-D3(BJ)": {"bonds_to_the_centre": [{"ligand": "SiMe3", "count": 1, "distances_Å": {"Ti–Si": 2.452}, "bond_order": 0.7, "relaxed_force_constant_N_per_m": 129, "ligand's_intrinsic_charge_e": -0.16}, {"ligand": "SiMe3", "count": 1, "distances_Å": {"Ti–Si": 2.419}, "bond_order": 0.69, "relaxed_force_constant_N_per_m": 156, "ligand's_intrinsic_charge_e": -0.05}, {"ligand": "SiMe3", "count": 1, "distances_Å": {"Ti–Si": 2.682}, "bond_order": 0.73, "relaxed_force_constant_N_per_m": 92, "ligand's_intrinsic_charge_e": -0.33}, {"ligand": "SiMe3", "count": 1, "distances_Å": {"Ti–Si": 2.594}, "bond_order": 0.77, "relaxed_force_constant_N_per_m": 97, "ligand's_intrinsic_charge_e": -0.24}], "angles_degrees": {"Si–Ti–Si": [76, 85, 110, 112, 123, 135]}, "centre's_charge_e": {"intrinsic": 0.79, "Bader": 1.3}, "dipole_moment_D": 3.6, "highest_filled_level_eV": -5.29, "orbital_gap_eV": 3.48, "zero_point_energy_kJ_per_mol": 1163.2, "entropy_at_298_K_J_per_mol_K": 853, "strongest_harmonic_infrared_bands_[cm⁻¹,km/mol]": [[831, 109], [842, 340], [851, 469], [1255, 90], [3112, 110]], "atoms_Å": "Ti 0.000 0.000 0.000; C -1.964 2.436 2.469; Si -0.392 1.746 1.676; C 0.900 3.096 1.989; C 0.209 0.203 2.651; H -1.724 2.971 3.391; H -2.685 1.652 2.712; H -2.458 3.142 1.797; H 0.908 3.380 3.046; H 0.684 3.995 1.407; H 1.903 2.760 1.719; H -0.543 -0.089 3.385; H 0.420 -0.720 2.068; H 1.151 0.417 3.158; C -3.138 -1.515 1.636; Si -2.351 -0.218 0.525; C -1.600 -1.232 -1.040; C -3.699 0.850 -0.227; H -3.516 -1.036 2.542; H -3.980 -2.015 1.151; H -2.412 -2.269 1.942; H -1.246 -0.671 -1.920; H -2.537 -1.701 -1.339; H -0.887 -2.045 -0.836; H -4.450 0.247 -0.743; H -3.282 1.569 -0.932; H -4.205 1.414 0.559; C 1.747 -3.222 -0.917; Si 2.126 -1.634 0.061; C 3.589 -0.819 -0.832; C 2.792 -2.207 1.739; H 2.641 -3.849 -0.992; H 0.968 -3.817 -0.434; H 1.414 -3.000 -1.934; H 3.322 -0.495 -1.841; H 3.948 0.058 -0.288; H 4.422 -1.524 -0.916; H 2.039 -2.759 2.306; H 3.109 -1.360 2.352; H 3.656 -2.865 1.604; C -0.830 3.355 -1.734; Si 0.448 1.962 -1.637; C 2.140 2.770 -1.391; C 0.508 1.214 -3.392; H -0.916 3.887 -0.784; H -1.821 2.976 -1.993; H -0.544 4.078 -2.504; H 2.938 2.028 -1.331; H 2.354 3.420 -2.245; H 2.174 3.377 -0.487; H 1.223 0.390 -3.458; H 0.812 1.973 -4.120; H -0.468 0.834 -3.706"}}, {"species": "Ti(SiMe3)3", "name": "tris(trimethylsilyl)titanium", "formula": "C9H27Si3Ti", "spin": "doublet", "⟨S²⟩_in_ωB97M-V": 0.794, "starts_relaxed": {"by the learned potential": 32, "by DFT, until clearly higher": 2}, "in_PBE0-D3(BJ)": {"bonds_to_the_centre": [{"ligand": "SiMe3", "count": 3, "distances_Å": {"Ti–Si": 2.629}, "bond_order": 0.83, "relaxed_force_constant_N_per_m": 100, "ligand's_intrinsic_charge_e": -0.28}], "angles_degrees": {"Si–Ti–Si": [107]}, "centre's_charge_e": {"intrinsic": 0.83, "Bader": 1.14}, "centre's_intrinsic_spin_population": 1.35, "dipole_moment_D": 2.14, "highest_filled_level_eV": -5.65, "orbital_gap_eV": 3.7, "zero_point_energy_kJ_per_mol": 871.5, "entropy_at_298_K_J_per_mol_K": 727, "strongest_harmonic_infrared_bands_[cm⁻¹,km/mol]": [[834, 636], [848, 335], [1258, 118], [3031, 160], [3111, 108]], "atoms_Å": "Ti 0.000 0.000 0.000; C 2.142 -2.623 1.844; Si 2.234 -0.908 1.047; C 2.784 0.305 2.392; C 3.603 -0.955 -0.262; H 1.898 -3.396 1.113; H 1.383 -2.655 2.630; H 3.103 -2.884 2.299; H 2.061 0.351 3.210; H 2.898 1.315 1.992; H 3.746 -0.003 2.813; H 3.729 0.016 -0.746; H 3.389 -1.690 -1.041; H 4.560 -1.224 0.198; C -3.277 1.258 1.605; Si -1.450 0.935 1.985; C -0.694 2.581 2.532; C -1.372 -0.243 3.467; H -3.805 0.338 1.346; H -3.775 1.696 2.475; H -3.392 1.955 0.771; H -1.228 2.976 3.402; H 0.356 2.462 2.807; H -0.747 3.329 1.739; H -1.857 -1.197 3.249; H -0.341 -0.454 3.758; H -1.878 0.199 4.332; C 1.327 1.626 -3.237; Si 0.642 2.046 -1.523; C 1.969 3.049 -0.620; C -0.856 3.181 -1.764; H 0.590 1.104 -3.851; H 1.615 2.540 -3.767; H 2.213 0.991 -3.166; H 1.626 3.361 0.368; H 2.221 3.949 -1.191; H 2.886 2.471 -0.487; H -1.642 2.691 -2.345; H -0.563 4.090 -2.299; H -1.289 3.482 -0.808"}}, {"species": "SiMe3", "name": "trimethylsilyl radical", "formula": "C3H9Si", "smiles": "C[Si](C)C", "spin": "doublet", "⟨S²⟩_in_ωB97M-V": 0.751}], "run_times": ["search over shapes, conformers and spins, with the learned potential OrbMol-v2, 3 runs (13 to 53 atoms): 19 to 722 s each on 4 vCPUs (AMD EPYC).", "PBE0-D3(BJ) relaxations and vibrations, in the DFT code (53 atoms): 1,676 s on 32 vCPUs (AMD EPYC).", "single points in four functionals, with PBE0's charges and bond orders, in the DFT code (53 atoms): 870 s on 32 vCPUs (AMD EPYC).", "PBE0-D3(BJ) relaxations and vibrations, in the DFT code (40 atoms): 1,824 s on 16 vCPUs (AMD EPYC).", "single points in four functionals, with PBE0's charges and bond orders, in the DFT code (40 atoms): 936 s on 16 vCPUs (AMD EPYC).", "PBE0-D3(BJ) relaxations and vibrations, in the DFT code (13 atoms): 36 s on 4 vCPUs (AMD EPYC).", "single points in four functionals, with PBE0's charges and bond orders, in the DFT code (13 atoms): 38 s on 4 vCPUs (AMD EPYC).", "PBE0-D3(BJ) single points of the two unrelaxed fragments, in the DFT code (40 atoms): 46 s on 16 vCPUs (AMD EPYC)."]}